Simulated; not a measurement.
{"formula": "KNiF3", "space_group": "Pm-3m", "property": "the elastic constants, and the bulk, shear and Young's moduli", "method": {"name": "small strains, starting from the crystal as relaxed in r²SCAN+U (U = 2.4 eV on Ni)", "program": "our DFT code", "run_in": "r²SCAN+U", "as_run": ["Our DFT code strained the relaxed crystal, in r²SCAN+U."], "in_general": "The cell is strained slightly along each independent direction, its atoms are relaxed, and the elastic constants are read from the stresses, in the ground state's own method and magnetic order. The moduli are Hill's means for a dense polycrystal at 0 K. They say how a perfect crystal gives at first, and nothing of when it yields or breaks. Our DFT code, VASP or ABINIT gives the forces and stresses, and our own scripts fit the constants to them. Outside our DFT code they also relax the atoms, and they correct VASP's stress for its cutoff."}, "notes": ["Our DFT code strained the relaxed crystal, in r²SCAN+U."], "values": {"bulk_modulus_in_GPa": 86, "shear_modulus_in_GPa": 46, "Young's_modulus_in_GPa": 117}, "structure": {"cell": {"a": 4.016}, "sites": [["K", "1a", 0, 0, 0], ["Ni", "1b", 0.5, 0.5, 0.5], ["F", "3c", 0, 0.5, 0.5]], "relaxed_in": "r²SCAN+U (U = 2.4 eV on Ni)", "starting_structure": "a measured one from the Crystallography Open Database"}, "notes_on_the_results": {"notes": ["Elastic constants in GPa (atoms relaxed under strains of about 1%): C₁₁ = 165, C₁₂ = 46.3, C₄₄ = 38.9.", "A polycrystal, by Hill's mean: bulk modulus 86.0 GPa, shear modulus 46.1 GPa, Young's modulus 117 GPa, Poisson's ratio 0.27."]}, "run_times": {"this_calculation": ["Our DFT code, r²SCAN+U relaxation in a fixed cell for the elastic constants (10 atoms, 5×5×5 k-mesh, spin-polarised, 1 step): 6 s on 16 vCPUs (Intel Xeon).", "Our DFT code, r²SCAN+U relaxation in a fixed cell for the elastic constants (10 atoms, 5×5×5 k-mesh, spin-polarised, 1 step): 3 s on one H100 GPU.", "Our DFT code, r²SCAN+U relaxation in a fixed cell for the elastic constants (10 atoms, 5×5×5 k-mesh, spin-polarised, 1 step): 4 s on 4 vCPUs (AMD EPYC 9R45).", "Together these used 1.9 vCPU-minutes and 3 s of an H100."]}}